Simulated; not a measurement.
{"title": "Dissociative adsorption, on bare Cu(110): N₂H₄ dissociates at its N–N bond", "sort": "dissociative adsorption", "process": "Steps of this sort occur in chemical vapour and atomic layer deposition. These molecules and this surface are one of many combinations that were calculated for comparison, and need not be a working process.", "equation": "N₂H₄ → NH₂* + NH₂*", "notation": "A star marks what is bound to the surface.", "surface": "bare Cu(110)", "molecules": ["N₂H₄, hydrazine"], "series": [{"series": "on several surfaces: N₂H₄ dissociates at its N–N bond", "what_changes": "the surface", "here": "bare Cu(110)"}], "method": {"slab": "The slab was cut from the bulk crystal, with 6 atomic layers. The lowest 2 are held at the bulk's places. The cell has r²SCAN+rVV10's own lattice constants. For this record DFT relaxed all but the 24 held atoms of the slab's 72 (Cu₇₂), in a periodic cell of 10.07 by 10.68 Å at 90° (1.08 nm²) that is 22.5 Å high.", "dft": "Plane-wave PAW DFT in our DFT code, with a cutoff of 510 eV (around which the plane waves fade out), a 4×4 mesh of k-points shifted from Γ by 0.5 and 0.5 of a step, Gaussian smearing of 0.2 eV and a dipole correction. Each gas is one molecule in a box, at the same cutoff. Structures were converged on r²SCAN+rVV10's own forces, to 0.03 eV/Å unless a doubt says otherwise, by our optimiser, in which a learned potential only chooses the next point. Each energy is then a single point with a search for lower electronic states, magnetic ones included. The values in rev-vdW-DF2 and RPBE are such single points on r²SCAN+rVV10's structures, and not those methods' own minima or saddles. RPBE has no dispersion term, so can put a state that dispersion binds, as it does a large adsorbed molecule, far too high.", "search": "Paths were searched with the potential PET-MAD (PET-MAD-S 1.6, learned from r²SCAN without spin), with D3(BJ) added. From 8 choices of reacting atoms it relaxed 224 poses with the bonds half made, tried to climb from 32 of them to saddles, and drove the bonds from 20 other starts, and found 46 paths, repeats included. The choices were of these sorts: over one Cu atom; with the molecule's N brought to a Cu atom bonded to seven Cu, and its N to a Cu atom bonded to seven Cu; with the molecule's N brought to a Cu atom bonded to seven Cu, and its N to a Cu atom bonded to eleven Cu; with the molecule's N brought to a Cu atom bonded to eleven Cu, and its N to a Cu atom bonded to seven Cu; with the molecule's N brought to a Cu atom bonded to eleven Cu, and its N to a Cu atom bonded to eleven Cu. A second learned potential made 161 further searches for saddles and relaxed 200 poses of the adsorbed gas. 7 of the lowest paths were then tried in DFT. The record gives one that runs downhill from the gas if there is one, and otherwise the lowest, preferring those without side reactions. Each saddle has a negative curvature in DFT, and was followed down on both sides. A lower path, or another reaction altogether, may exist. Any barrier between the gas and the path's start wasn't searched for in DFT.", "zero_point_terms": "They are harmonic, from the vibrations of 8 atoms at and around the reacting bonds, with all the others held. Each is for r²SCAN+rVV10's own states, and needn't suit a method whose value is between others.", "warnings": "The optimiser's points go through the program's interface for dynamics, which can warn of a trajectory's energy whenever the search jumps to an unrelated structure. A real change of electronic state at a given structure shows against its single point, and is then listed as a doubt."}, "known_errors": ["This sort of step missed our check against measurements. Against 10 barriers from the gas to the dissociation of H₂, CH₄ and NH₃ on elemental metals, derived from experiments, r²SCAN+rVV10 was off by 0.34 eV on average (55% of their mean size), and too low in 9. Of 24 differences over 0.3 eV between those cases, r²SCAN+rVV10 had the right sign in 24, and was off by 0.26 eV (35%) on average. Most of the references are for a rigid face, where ours relaxes. That of H₂ on Ru is on the way in from the gas, where ours is a later saddle. No precursor was checked.", "In 97 random steps of this kind, searched with one potential, a second search with twice the tries found a path more than 0.1 eV lower, or one with no barrier, in 16, where barriers averaged 0.9 eV. Three slower ones hadn't ended, and neither search can find a mechanism that wasn't among its routes.", "On our structures, mostly of non-metals, VASP's single points repeated 133 of r²SCAN+rVV10's barriers to 0.008 eV on average (1% of their mean size), and 159 reaction energies to 0.012 eV (1%). A finer k-mesh moved such values by under 0.01 eV on average (under 1%), and by 0.17 eV at most.", "Energies are electronic ones, extrapolated to no smearing, with no zero-point, thermal or entropy terms and no spin–orbit coupling. They hold for this slab and coverage, and the slab's size wasn't varied for this case."], "doubts": ["Some of these results are doubtful; see the notes after them."], "reacting_bonds": {"site_and_mechanism": "with the molecule's N brought to a Cu atom bonded to seven Cu, and its N to a Cu atom bonded to seven Cu", "bonds_to_break": ["N73–N74"], "pairs_that_the_search_drew_together": ["N73–Cu67", "N74–Cu69"]}, "outcome": "One saddle was found on the path.", "values": [{"quantity": "barrier", "definition": "The energy of the saddle less that of the adsorbed complex. The path itself starts 0.15 eV above the latter, and no barrier between those two was calculated.", "eV": {"r²SCAN+rVV10": 0.86, "rev-vdW-DF2": 0.78, "RPBE": 0.78}, "agreement": "The slab's 2 methods with dispersion span 0.08 eV, or 9% of r²SCAN+rVV10's value.", "zero_point_term_to_add_eV": {"r²SCAN+rVV10": -0.16}}, {"quantity": "saddle's energy from the gas", "definition": "The energy of the saddle less that of the reactants apart. It's negative where the saddle lies below the gas's level.", "eV": {"r²SCAN+rVV10": -0.65, "rev-vdW-DF2": -0.46, "RPBE": 0.32}, "agreement": "The slab's 2 methods with dispersion agree on the sign, and span 0.19 eV, or 29% of r²SCAN+rVV10's value. RPBE, without dispersion, has the opposite sign to r²SCAN+rVV10.", "zero_point_term_to_add_eV": {"r²SCAN+rVV10": -0.07}}, {"quantity": "reverse barrier", "definition": "The energy of the saddle less that of the path's end.", "eV": {"r²SCAN+rVV10": 2.65, "rev-vdW-DF2": 2.35, "RPBE": 2.35}, "agreement": "The slab's 2 methods with dispersion span 0.30 eV, or 11% of r²SCAN+rVV10's value.", "zero_point_term_to_add_eV": {"r²SCAN+rVV10": -0.03}}, {"quantity": "adsorption energy", "definition": "The energy of the adsorbed complex less that of the reactants apart. It's negative where the gas binds, before it reacts. Only places near the reacting sites were searched.", "eV": {"r²SCAN+rVV10": -1.5, "rev-vdW-DF2": -1.23, "RPBE": -0.46}, "agreement": "The slab's 2 methods with dispersion agree on the sign, and span 0.27 eV, or 18% of r²SCAN+rVV10's value. RPBE, without dispersion, has the same sign as r²SCAN+rVV10.", "zero_point_term_to_add_eV": {"r²SCAN+rVV10": 0.09}}, {"quantity": "reaction energy", "definition": "The energy of the path's end less that of the reactants apart. It's negative where the step releases energy. The product is the minimum in which this path ends, and may not be the lowest.", "eV": {"r²SCAN+rVV10": -3.3, "rev-vdW-DF2": -2.8, "RPBE": -2.03}, "agreement": "The slab's 2 methods with dispersion agree on the sign, and span 0.50 eV, or 15% of r²SCAN+rVV10's value. RPBE, without dispersion, has the same sign as r²SCAN+rVV10.", "zero_point_term_to_add_eV": {"r²SCAN+rVV10": -0.04}}], "rate_constants": {"about": "log₁₀ of rates in s⁻¹ over one saddle at one site, by harmonic transition-state theory. Each takes its method's energies, and r²SCAN+rVV10's quantum vibrations of the atoms that the zero-point terms cover, with those under 50 cm⁻¹ raised to that. The spread is that of the methods with dispersion. It isn't the whole error, since tunnelling, other paths, anharmonic motion and the other atoms' entropy are left out. None is given where a barrier is too low for the theory, or from a molecule that the method binds by under 3kT. They haven't been checked against measurements, and aren't rates of growth or etching.", "tables": [{"of": "From the adsorbed complex over the saddle. The molecule can desorb instead, so this doesn't rank gases by how readily they react.", "rates": [{"celsius": 100, "log10_per_second": {"r²SCAN+rVV10": 3.6, "rev-vdW-DF2": 4.8, "RPBE": 4.7}, "spread_in_decades": 1.2}, {"celsius": 200, "log10_per_second": {"r²SCAN+rVV10": 5.8, "rev-vdW-DF2": 6.7, "RPBE": 6.6}, "spread_in_decades": 0.9}, {"celsius": 300, "log10_per_second": {"r²SCAN+rVV10": 7.2, "rev-vdW-DF2": 7.9, "RPBE": 7.9}, "spread_in_decades": 0.7}, {"celsius": 400, "log10_per_second": {"r²SCAN+rVV10": 8.2, "rev-vdW-DF2": 8.8, "RPBE": 8.8}, "spread_in_decades": 0.6}]}, {"of": "Backwards from the path's end over the saddle.", "rates": [{"celsius": 100, "log10_per_second": {"r²SCAN+rVV10": -22.4, "rev-vdW-DF2": -18.3, "RPBE": -18.4}, "spread_in_decades": 4.1}, {"celsius": 200, "log10_per_second": {"r²SCAN+rVV10": -14.9, "rev-vdW-DF2": -11.6, "RPBE": -11.7}, "spread_in_decades": 3.3}, {"celsius": 300, "log10_per_second": {"r²SCAN+rVV10": -10.0, "rev-vdW-DF2": -7.3, "RPBE": -7.3}, "spread_in_decades": 2.7}, {"celsius": 400, "log10_per_second": {"r²SCAN+rVV10": -6.5, "rev-vdW-DF2": -4.2, "RPBE": -4.3}, "spread_in_decades": 2.3}]}]}, "notes": ["A separate search over sites and conformers found no product of this equation alone that lies more than 0.05 eV below this path's."], "states": {"about": "All of these are r²SCAN+rVV10's, unless a key names another method. An atom's number is its place in the cell, and a bonded neighbour is any atom within about 1.3 times the sum of the covalent radii, which at a saddle can be a mere contact. Energies count from the surface before the step, with any arriving gas far away. An imaginary wavenumber is from DFT's curvature along a direction that the optimiser's model gave, so its size is a lower limit. Stiff vibrations are the harmonic ones above 1300 cm⁻¹, of the atoms around the reacting bonds alone. Atoms' moments are Hirshfeld's. Where a molecule has no bound empty level, its LUMO is a state of its box. A d band's centre is taken from 10 eV below the Fermi level to 5 eV above. The dipole is the whole cell's, and is positive where its positive end is on top.", "in_order": [{"state": "the surface before the step", "is": "a minimum", "bonded_neighbours_Å": {"Cu67": "Cu47 2.45, Cu59 2.46, Cu58 2.46, Cu56 2.46, Cu55 2.46, Cu70 2.52, Cu64 2.52", "Cu69": "Cu46 2.45, Cu60 2.46, Cu58 2.46, Cu55 2.46, Cu57 2.46, Cu72 2.52, Cu66 2.52"}, "bader_charges_e": {"Cu67": 0.0, "Cu69": 0.0}, "work_function_eV": 4.54, "d_band_centres_from_the_fermi_level_eV": {"Cu67": -2.46, "Cu69": -2.46}, "dipole_e_Å": -0.02}, {"state": "the arriving gas", "is": "a molecule of N₂H₄", "lengths_Å": {"N73–N74": 1.43}, "stiff_vibrations_per_cm": [1305, 1338, 1673, 1686, 3441, 3453, 3547, 3556], "bonded_neighbours_Å": {"N73": "H76 1.01, H75 1.02, N74 1.43", "N74": "H77 1.01, H78 1.02, N73 1.43"}, "bader_charges_e": {"N73": -0.69, "N74": -0.69}, "homo_lumo_gap_eV": {"r²SCAN+rVV10": 5.77}}, {"state": "the adsorbed complex", "is": "a minimum off the path, the lowest that was found with the gas whole, which may lie at another site", "energy_eV": -1.5, "lengths_Å": {"N73–N74": 1.45, "N74–Cu71": 2.08, "N73–Cu68": 2.08}, "stiff_vibrations_per_cm": [1368, 1627, 1639, 3371, 3377, 3471, 3473], "bonded_neighbours_Å": {"Cu68": "N73 2.08, Cu57 2.45, Cu48 2.46, Cu56 2.47, Cu65 2.48, Cu60 2.51, Cu59 2.53, Cu71 2.65", "Cu71": "N74 2.08, Cu50 2.45, Cu39 2.46, Cu51 2.47, Cu62 2.48, Cu59 2.51, Cu60 2.53, Cu68 2.65", "N73": "H76 1.02, H75 1.02, N74 1.45, Cu68 2.08", "N74": "H77 1.02, H78 1.02, N73 1.45, Cu71 2.08"}, "bader_charges_e": {"Cu68": 0.16, "Cu71": 0.16, "N73": -0.73, "N74": -0.73, "sum over the atoms from the gas": 0.11}, "work_function_eV": 3.32, "dipole_e_Å": 0.69, "other_bonds_since_the_reactants": "Cu68–N73 and Cu71–N74 formed"}, {"state": "the path's start", "is": "a minimum", "energy_eV": -1.36, "lengths_Å": {"N73–N74": 1.45, "N73–Cu67": 2.13, "N74–Cu69": 2.13}}, {"state": "the saddle", "is": "a saddle", "energy_eV": -0.65, "lengths_Å": {"N73–N74": 1.98, "N73–Cu67": 1.93, "N74–Cu69": 1.93}, "imaginary_wavenumber_per_cm": 475, "stiff_vibrations_per_cm": [1509, 1519, 3370, 3376, 3488, 3490], "bonded_neighbours_Å": {"Cu67": "N73 1.93, Cu56 2.50, Cu59 2.50, Cu47 2.52, Cu64 2.53, Cu55 2.55, Cu58 2.56, Cu70 2.56", "Cu69": "N74 1.93, Cu60 2.50, Cu57 2.50, Cu46 2.52, Cu72 2.53, Cu58 2.55, Cu55 2.56, Cu66 2.56", "N73": "H75 1.02, H76 1.02, Cu67 1.93", "N74": "H78 1.02, H77 1.02, Cu69 1.93"}, "bader_charges_e": {"Cu67": 0.23, "Cu69": 0.23, "N73": -0.9, "N74": -0.9, "sum over the atoms from the gas": -0.32}, "moments_muB": {"cell": 0.42, "Cu67": 0.01, "Cu69": 0.01, "N73": 0.18, "N74": 0.18}, "work_function_eV": 3.78, "dipole_e_Å": 0.41}, {"state": "the path's end", "is": "a minimum", "energy_eV": -3.3, "lengths_Å": {"N73–N74": 4.17, "N73–Cu67": 1.93, "N74–Cu69": 1.93}, "stiff_vibrations_per_cm": [1526, 1530, 3474, 3475, 3567, 3567], "bonded_neighbours_Å": {"Cu67": "N73 1.93, Cu59 2.49, Cu70 2.50, Cu58 2.51, Cu47 2.52, Cu56 2.55, Cu55 2.56, Cu64 2.57", "Cu69": "N74 1.93, Cu57 2.49, Cu66 2.50, Cu55 2.51, Cu46 2.52, Cu60 2.55, Cu58 2.56, Cu72 2.57", "N73": "H75 1.01, H76 1.01, Cu67 1.93, Cu64 1.94", "N74": "H77 1.01, H78 1.01, Cu69 1.93, Cu72 1.94"}, "bader_charges_e": {"Cu67": 0.24, "Cu69": 0.24, "N73": -1.19, "N74": -1.19, "sum over the atoms from the gas": -0.91}, "work_function_eV": 4.06, "dipole_e_Å": 0.23, "other_bonds_since_the_reactants": "Cu64–N73 and Cu72–N74 formed"}]}, "structures": {"about": "Positions in Å of the reacting groups and the atoms that hold them, with the vacuum along +z. The slab is periodic in its plane, so two bonded atoms may be printed a cell apart. The minima and saddles are r²SCAN+rVV10's.", "the path's start": "Cu46 2.52 -3.56 9.81; Cu47 2.52 0.00 9.81; Cu55 1.23 -1.78 11.02; Cu56 1.27 1.77 11.10; Cu57 1.27 -5.32 11.11; Cu58 3.80 -1.78 11.02; Cu59 3.76 1.76 11.11; Cu60 3.77 -5.33 11.10; Cu64 -0.05 0.01 12.17; Cu66 -0.02 -3.55 12.20; Cu67 2.51 -0.05 12.31; Cu69 2.52 -3.51 12.31; Cu70 5.06 -0.01 12.20; Cu72 5.08 -3.57 12.17; N73 2.18 -1.14 14.11; N74 2.85 -2.42 14.11; H75 1.18 -1.34 14.03; H76 2.35 -0.64 14.98; H77 2.69 -2.92 14.98; H78 3.85 -2.22 14.03", "the saddle": "Cu46 2.52 -3.56 9.81; Cu47 2.51 0.00 9.81; Cu55 1.24 -1.79 11.02; Cu56 1.26 1.78 11.08; Cu57 1.27 -5.33 11.09; Cu58 3.79 -1.77 11.02; Cu59 3.76 1.77 11.09; Cu60 3.77 -5.34 11.08; Cu64 -0.03 0.02 12.20; Cu66 -0.02 -3.57 12.19; Cu67 2.50 0.00 12.33; Cu69 2.54 -3.56 12.33; Cu70 5.05 0.01 12.19; Cu72 5.06 -3.58 12.20; N73 2.06 -0.90 13.99; N74 2.95 -2.66 13.99; H75 1.14 -1.32 14.04; H76 2.26 -0.46 14.89; H77 2.75 -3.10 14.89; H78 3.88 -2.24 14.05", "the path's end": "Cu46 2.52 -3.56 9.80; Cu47 2.52 0.00 9.80; Cu55 1.26 -1.80 11.03; Cu56 1.25 1.79 11.04; Cu57 1.26 -5.33 11.06; Cu58 3.78 -1.76 11.03; Cu59 3.77 1.77 11.06; Cu60 3.78 -5.35 11.04; Cu64 -0.02 0.00 12.33; Cu66 -0.01 -3.57 12.18; Cu67 2.55 0.00 12.31; Cu69 2.49 -3.56 12.31; Cu70 5.05 0.01 12.18; Cu72 5.05 -3.56 12.33; N73 1.28 -0.10 13.77; N74 3.76 -3.46 13.77; H75 1.26 -0.96 14.30; H76 1.28 0.68 14.41; H77 3.76 -4.24 14.41; H78 3.77 -2.60 14.30"}, "notes_on_the_results": {"doubts": ["The single point of the saddle has a force of 0.35 eV/Å, where the run that made its structure had 0.03. That run had no spin, and the single point has moments."]}, "run_times": ["search for the step's paths with the learned potential PET-MAD and D3(BJ) (78 atoms): 5,168 s on 16 vCPUs (AMD EPYC).", "first guesses at the step's saddles with the learned potential PET-MAD and D3(BJ) (78 atoms): 357 s on 16 vCPUs (AMD EPYC).", "searches for saddles and their ends with a learned potential, and not DFT, 3 runs (78 atoms): 13 to 170 s each on one shared H100.", "turning groups about their bonds, with no energies: 2 s on 4 vCPUs (AMD EPYC).", "relaxations with a learned potential, and not DFT, 2 runs (78 atoms): 7 to 45 s each on one shared H100.", "checks of the proposed structures with the learned potential PET-MAD and D3(BJ), 2 runs (78 atoms): 17 to 73 s each on 8 vCPUs (AMD EPYC).", "r²SCAN+rVV10 relaxation in our DFT code, with the learned potential PET-MAD choosing the steps, 9 runs (72 to 78 atoms): 156 to 495 s each on 16 vCPUs (AMD EPYC, Intel Xeon).", "r²SCAN+rVV10 single point in our DFT code, with a search for lower electronic states, 12 runs (72 to 78 atoms): 551 to 1,739 s each on 16 vCPUs (AMD EPYC, AMD EPYC 9755, Intel Xeon, Intel Xeon 6975P-C, Intel Xeon Platinum 8488C).", "r²SCAN+rVV10 relaxation of a molecule in our DFT code, with the learned potential PET-MAD choosing the steps (6 atoms): 12 s on 8 vCPUs (AMD EPYC).", "r²SCAN+rVV10 single point of a molecule in our DFT code, with a search for lower electronic states (6 atoms): 12 s on 8 vCPUs (AMD EPYC).", "r²SCAN+rVV10 search for saddles and their ends in our DFT code, with the learned potential PET-MAD choosing the steps (78 atoms): 3,230 s on 16 vCPUs (AMD EPYC).", "search for the lowest product with the learned potential PET-MAD and D3(BJ) (78 atoms): 407 s on 16 vCPUs (AMD EPYC).", "rev-vdW-DF2 single point of a molecule in our DFT code, with a search for lower electronic states (6 atoms): 9 s on 8 vCPUs (AMD EPYC).", "RPBE single point of a molecule in our DFT code, with a search for lower electronic states (6 atoms): 5 s on 8 vCPUs (AMD EPYC).", "rev-vdW-DF2 single point in our DFT code, with a search for lower electronic states (72 atoms): 298 s on 16 vCPUs (AMD EPYC).", "RPBE single point in our DFT code, with a search for lower electronic states (72 atoms): 253 s on 16 vCPUs (AMD EPYC).", "rev-vdW-DF2 single points on 3 structures in our DFT code, with a search for lower electronic states (78 atoms): 1,830 s on 32 vCPUs (Intel Xeon).", "RPBE single points on 3 structures in our DFT code, with a search for lower electronic states (78 atoms): 1,088 s on 32 vCPUs (Intel Xeon).", "r²SCAN+rVV10 force constants by finite differences in our DFT code, 4 runs (72 to 78 atoms): 715 to 2,840 s each on 16 vCPUs (AMD EPYC 9755, Intel Xeon, Intel Xeon 6975P-C).", "r²SCAN+rVV10 force constants by finite differences in our DFT code (6 atoms): 61 s on 8 vCPUs (AMD EPYC)."]}